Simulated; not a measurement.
{"formula": "Ti2FeAs", "space_group": "P2_1/m", "property": "magnetocrystalline anisotropy and orbital moments", "method": {"name": "r²SCAN with spin–orbit coupling, in the projected form, by second variation, summed by tetrahedra", "program": "dft", "known_error": "On 20 ferromagnetic metals in our tests, given their measured structures and orders, it had the measured easy direction for 16 and the anisotropy constant within a factor of two for 10, but another order can reverse its sign. r²SCAN has no unique form for spins that can tilt. On 60 random magnets with small cells, in the DFT code but with smearing, older PAW data and coarser k-meshes, the spin–orbit part in its multicollinear form, which we trust less, differed from the projected form's by a median of 21%, and had the other sign for 6. In the projected form, second variation came within 10% of self-consistent runs for 56 of the 58 of those that had both."}, "notes": ["The anisotropy is for 0 K, and includes the dipolar energy. We haven't tested the orbital moments against measurements.", "An element's sites are numbered as they come in the structure.", "The remaining notes are on the crystal's structure and ground state.", "r²SCAN puts the magnetic metals Cr, Fe and Co too low in energy beside many of their compounds, so one that has been made can seem unstable, most of all where that element is among its competing phases.", "r²SCAN can give a metal moments that are too large, or that the real one lacks, and can choose the wrong order."], "values": {"anisotropy_constant_MJ_per_m3": 0.23, "anisotropy_energy_meV_per_magnetic_atom": 0.086, "easy_axis": "[2 0 −3]", "hard_axis": "[201]", "direction_is_clear_of_the_k_point_error": true, "orbital_moments_μB": {"spins along [2 0 −3]": {"Ti1": -0.01, "Ti2": -0.01, "Fe": 0.047}, "spins along b": {"Ti1": -0.006, "Ti2": -0.013, "Fe": 0.04}}}, "structure": {"cell": {"a": 5.072, "b": 3.607, "c": 7.088, "beta": 110.5}, "sites": [["Ti", "2e", 0.1944, 0.25, 0.4162], ["Ti", "2e", 0.7414, 0.25, 0.9371], ["Fe", "2e", 0.1096, 0.25, 0.7852], ["As", "2e", 0.6213, 0.25, 0.2875]], "relaxed_in": "r²SCAN", "starting_structure": "a guess, made by putting other elements into a structure that a learned potential had relaxed, and scaling its cell"}, "ground_state": {"method": "r²SCAN", "program": "dft", "energy_above_hull_meV_per_atom": 185, "magnetic_order": "antiferromagnetic"}, "notes_on_the_results": {"notes": ["In the calculated order, spins are parallel out to 4.02 Å, and opposed in all of the Fe–Fe pairs at 4.21 Å and in none at 4.45 Å. The real crystal's pattern can be another.", "Spin–orbit coupling is added to the collinear state by second variation. In r²SCAN the spin moments within atomic spheres are Ti1 ±0.32, Ti2 ±0.49, Fe ±1.84 μB. The magnetic atoms are taken to be those of Fe.", "The easiest direction is [2 0 −3]. Spins along b cost 0.086 meV per magnetic atom more, and along [201], the hardest, 0.125. The barrier between the first two is K = 0.228 MJ/m³, to within about 0.003 from the k-points and how they are summed.", "In meV per magnetic atom, the energy along b less that along [2 0 −3] is made of +0.092 from spin–orbit coupling in second variation with smearing, −0.002 from removing the smearing and −0.003 from the dipolar fields between the atoms (without a sample's shape). Half the change in each element's spin–orbit energy is Ti +0.002, Fe +0.081, As +0.007. That splits what two elements cause together equally between them, and would add up to the first part if second order were exact.", "Orbital moments are means over a site's atoms, projected on orthogonalised (Löwdin) atomic orbitals, in second variation, and positive where parallel to the atom's spin.", "The dipolar part is summed over the spin density of the run without spin–orbit coupling. It leaves out each atom's field on itself, taking an atom to be all the points that lie nearest to it. With touching spheres as the atoms, it would be −0.004 meV per magnetic atom, in place of −0.003.", "In its projected form, r²SCAN sees the spin density only along the direction that is being tested, so a tilt of the spins away from that direction has no exchange field.", "The finest k-mesh has 1,536 points. The directions' energies are summed on it by tetrahedra, which have no smearing but converge more slowly with the k-mesh. The density, the spin and orbital moments and the elements' shares have a Gaussian smearing of 0.1 eV. The PAW data and the cutoff, of 561 eV, are the defaults of the DFT code."]}, "run_times": {"this_property": ["r²SCAN single point (16 atoms, 192 k-points, spin-polarised): 35 s on 8 vCPUs (Intel Xeon).", "NumPy and SciPy, dipolar sum over the spin density: 4 s on 8 vCPUs (Intel Xeon).", "r²SCAN single point with force-theorem magnetic anisotropy, continued from the converged state (16 atoms, 192 k-points, 1,536-point k-mesh for the non-self-consistent bands, spin-polarised): 11 min on 8 vCPUs (Intel Xeon).", "Together these used 94 vCPU-minutes."]}}